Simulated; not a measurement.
{"formula": "LiMo3O4(PO4)3", "space_group": "P-1", "property": "surface energy and band edges", "of": {"face": "(0 1 0)", "terminations": ["O, with P at 0.54 Å beneath it as cut", "O, with 2 O at 0.29 Å beneath it as cut"]}, "method": {"name": "r²SCAN+U (U = 2.7 eV on Mo) on a slab", "program": "dft"}, "notes": ["The cut isn't flat, but goes round some atoms.", "The cut breaks 3.8 P–O (1.53 to 1.57 Å), 2.6 Li–O (2.32 Å) and 1.3 Mo–O (2.02 Å) bonds per nm², for the two new faces together.", "The slab's two sides differ, so its energy and stress are their means, and any pair of numbers is in the order of the terminations.", "With a U, the d or f electrons at a face may have several states, and no other was sought.", "The slab is bare and stoichiometric. A learned potential (PET-OMat) chose its cut.", "The remaining notes are on the crystal's structure and ground state.", "The gap in r²SCAN+U may be too narrow, but a U on Mo or W can also open a gap in a crystal that is really a metal.", "r²SCAN+U can choose the wrong magnetic order, or give one to a crystal that really has none.", "A U can give moments to a compound with one d electron that really has none, as it does the metal SrVO₃, and VO₂, whose ions really pair."], "caution": "Some of these results are doubtful; see the notes after them.", "values": {"mean_surface_energy_J_per_m2": null, "ionisation_energy_eV": null, "electron_affinity_eV": null}, "structure": {"cell": {"a": 6.382, "b": 7.738, "c": 12.541, "alpha": 79.67, "beta": 77.46, "gamma": 81.34}, "sites": [["Li", "2i", 0.0844, 0.3423, 0.3224], ["Mo", "2i", 0.0923, 0.2597, 0.8376], ["Mo", "2i", 0.2949, 0.7899, 0.4702], ["Mo", "2i", 0.4627, 0.8068, 0.8463], ["P", "2i", 0.0587, 0.1539, 0.1112], ["P", "2i", 0.1901, 0.161, 0.5704], ["P", "2i", 0.446, 0.5131, 0.6871], ["O", "2i", 0.0264, 0.2453, 0.4956], ["O", "2i", 0.0682, 0.9558, 0.1107], ["O", "2i", 0.0968, 0.5671, 0.1721], ["O", "2i", 0.1133, 0.2145, 0.6845], ["O", "2i", 0.1245, 0.2512, 0.9945], ["O", "2i", 0.1661, 0.7676, 0.8328], ["O", "2i", 0.2141, 0.9593, 0.5851], ["O", "2i", 0.2168, 0.1881, 0.1816], ["O", "2i", 0.2676, 0.6005, 0.6245], ["O", "2i", 0.3034, 0.9574, 0.3656], ["O", "2i", 0.3525, 0.3893, 0.7909], ["O", "2i", 0.3628, 0.5845, 0.3843], ["O", "2i", 0.3748, 0.0293, 0.8437], ["O", "2i", 0.4003, 0.2356, 0.512], ["O", "2i", 0.4357, 0.7163, 0.9788], ["O", "2i", 0.449, 0.3457, 0.2727]], "relaxed_in": "r²SCAN+U (U = 2.7 eV on Mo)", "starting_structure": "a measured one from the Crystallography Open Database", "slab": {"atoms": 138, "thickness_A": 22.7, "surface_cell": {"a": 6.38, "b": 12.54, "gamma": 102.5}}}, "ground_state": {"method": "r²SCAN+U", "program": "dft", "energy_above_hull_meV_per_atom": 15, "magnetic_order": "ferrimagnetic"}, "notes_on_the_results": {"notes": ["As cut, the slab has an electric field inside, from a polar cut or from charge that passes between its sides, and it wasn't relaxed. Another termination of this face needn't have one. Such a field tilts a slab's levels, and makes its energy depend on its thickness. So its figures are unreliable, and none is given as a value.", "The remaining notes are on the crystal's structure and ground state.", "Its opposed Mo moments are equal, as in an antiferromagnet, and it counts as ferrimagnetic only because no symmetry relates their sites."], "on_the_method": {"known_error": "None applies, since it gives no value."}}, "run_times": {"this_property": ["The learned potential PET-OMat, first guess at the structure, which DFT may not use (46 atoms): 23 s on 4 vCPUs (AMD EPYC).", "The learned potential PET-OMat, screening and relaxations of candidate slabs, 4 runs: from 5.2 min (at most 96 atoms, 1 face) to 16 min (at most 96 atoms, 7 faces) on 16 vCPUs, summing to 43 min.", "r²SCAN+U relaxation in a fixed cell, 10 runs (spin-polarised): from 2.0 min (46 atoms, 9 k-points, cell with vacuum, 9 steps) to 16 min (138 atoms, 6 k-points, cell with vacuum, 15 steps) on 16 vCPUs, summing to 56 min.", "r²SCAN+U single point, 14 runs (spin-polarised): from 22 s (46 atoms, 32 k-points) to 9.8 min (138 atoms, 8 k-points, cell with vacuum) on 16 vCPUs, summing to 48 min.", "r²SCAN+U single point (138 atoms, 45 k-points, spin-polarised, cell with vacuum): 28 min on 32 vCPUs (Intel Xeon).", "r²SCAN+U single point with band energies, 4 runs (spin-polarised): from 21 s (46 atoms, 18 k-points, bands at 1 k-point) to 19 min (138 atoms, 15 k-points, bands at 17 k-points, cell with vacuum) on 16 vCPUs (Intel Xeon), summing to 33 min.", "HSE06 single point with band energies, 2 runs (46 atoms, 18 k-points, bands at 4 k-points, spin-polarised): 2.0 to 2.2 min each on 32 vCPUs (Intel Xeon).", "PBEsol+U single point, 2 runs (46 atoms, 6 k-points, spin-polarised): 21 s each on 4 vCPUs (AMD EPYC).", "PBEsol+U search for the lowest filling of the orbitals (46 atoms, 6 k-points, spin-polarised, light settings): 99 s on 4 vCPUs (AMD EPYC).", "HSE06 single point (46 atoms, 4 k-points, spin-polarised, cell with vacuum): 26 min on 16 vCPUs (Intel Xeon).", "HSE06 single point (92 atoms, 2 k-points, spin-polarised, cell with vacuum): 18 min on 32 vCPUs (Intel Xeon).", "Together these used 82 vCPU-hours.", "These runs were for 4 cuts of its faces together."]}}